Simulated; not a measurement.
{"formula": "CrZrF6", "space_group": "I4/mmm", "property": "pair of antisites", "of": {"defect": "Cr and Zr on each other's sites", "charge": 0}, "method": {"name": "r²SCAN+U (U = 1 eV on Cr) supercell, relaxed in a fixed cell", "program": "dft", "known_error": "It wasn't checked against measurement; in our tests larger cells changed it by up to 0.52 eV, and may change it by more where the two atoms aren't neighbours or leave their sites."}, "notes": ["Two nearby atoms of unlike elements, from among Cr and Zr, were exchanged in an antiferromagnetic supercell of 64 atoms that repeats every 11.4 Å, and all atoms were relaxed in the fixed cell.", "Only the neutral defect was calculated, though in a crystal with a gap a charged one may cost less.", "The remaining notes are on the crystal's structure and ground state.", "In our tests on five chlorides and bromides, the gap in r²SCAN with a U was up to 1.5 eV too narrow. We have tested no fluoride, whose gap may be several eV too narrow.", "r²SCAN+U can choose the wrong magnetic order, or give one to a crystal that really has none.", "With a U, an order of the d orbitals can distort a crystal far more than it really does."], "caution": "Some of these results are doubtful; see the notes after them.", "values": {"energy_to_exchange_two_nearby_atoms_eV": 2.44}, "structure": {"cell": {"a": 5.701, "c": 8.592}, "sites": [["Cr", "2a", 0, 0, 0], ["Zr", "2b", 0, 0, 0.5], ["F", "4e", 0, 0, 0.2689], ["F", "8h", 0.2484, 0.2484, 0]], "relaxed_in": "r²SCAN+U (U = 1 eV on Cr)", "starting_structure": "a calculated one from the Materials Project"}, "ground_state": {"method": "r²SCAN+U", "program": "dft", "energy_above_hull_meV_per_atom": 37, "magnetic_order": "antiferromagnetic"}, "notes_on_the_results": {"notes": ["The cheapest pair is Cr–Zr (4.03 Å), whose exchange takes 2.44 eV.", "The mean distance to the atoms that were nearest to each site goes from 2.00 to 2.07 Å with Zr on Cr's site (4 F) and from 2.01 to 1.94 Å with Cr on Zr's site (6 F).", "The exchanged atoms' moments: Zr +0.4 μB, against +0.0 on its own site; Cr +2.5 μB, against −3.2 on its own site. Each is counted in a sphere whose size follows the atom's shortest bond, so part of a change can come from that. It has a net moment of 8.00 μB. The crystal's gap in r²SCAN+U is 1.77 eV, and the swap leaves 1.0 electrons in it, about 1.2 eV above the valence band. Its empty levels lie down to about 0.3 eV under the conduction band.", "With a U, electrons can settle in several states. Those beside the swap weren't fully searched, and no start moved an electron between atoms, so a lower state may have been missed.", "A learned potential (PET-OMat) finds the crystal itself ready to distort, which may be its own error, so DFT started from the undistorted crystal. Other minima weren't looked for, and one may be lower. Also relaxed: Cr–Zr (4.30 Å), 0.02 eV higher.", "The remaining notes are on the crystal's structure and ground state.", "The crystal's relaxation began in space group Fm-3m with 8 atoms in the primitive cell, and didn't keep that symmetry.", "The lowest calculated mixture of competing phases rests on the fitted energy of Cr, with which that metal's compounds are usually off by 0.1 eV for each of its atoms, and seldom by over 0.3. Alloys and other metal-rich compounds of Cr are left out in r²SCAN+U, and one of them might lower the mixture."]}, "run_times": {"this_property": ["The learned potential PET-OMat, relaxations of a supercell with an antisite pair (64 atoms, 2 defect positions): 79 s on 16 vCPUs (AMD EPYC).", "r²SCAN+U relaxation in a fixed cell, 5 runs (64 atoms, 2×2×2 k-mesh, spin-polarised): from 40 s (7 steps) to 70 s (8 steps) on 16 vCPUs (AMD EPYC), summing to 4.7 min.", "r²SCAN+U single point, 9 runs (64 atoms, spin-polarised): from 20 s (2×2×2 k-mesh) to 39 s (16 k-points) on 16 vCPUs (AMD EPYC), summing to 4.4 min.", "r²SCAN+U single point, 2 runs (16 atoms, spin-polarised): 15 s (32 k-points) and 20 s (64 k-points) on 4 vCPUs (AMD EPYC).", "Together these used 2.8 vCPU-hours.", "Its runs, timed or not, include those on the perfect crystal."]}}